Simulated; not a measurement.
{"formula": "Nb3TeS", "space_group": "P2_1/m", "property": "electric field gradients and quadrupole couplings", "method": {"name": "r²SCAN", "program": "dft", "known_error": "In our tests on 74 crystals, 83 quadrupole couplings of various elements lay typically 10% from the measured ones, and within 25% four times in five, though small ones can be far off."}, "notes": ["The gradients are for atoms at rest. Vzz is the tensor's principal value of largest size. A coupling is the size of eQVzz/h, for the isotope's tabulated quadrupole moment Q (Stone, IAEA, INDC(NDS)-0833, 2021). A site's number counts its element's sites in the structure's order.", "Spin–orbit coupling is left out, which can move the gradients at and beside Te. In our tests it moved some heavy elements' by next to nothing, and Bi's in Bi₂Se₃ by over half."], "caution": "Some of these results are doubtful; see the notes after them.", "values": {"sites": {"Nb1": {"Vzz_1e21_V_per_m2": 8.47, "asymmetry": 0.4, "Vzz_axis": "at 66° to its shortest bond (to S)", "isotope": "93Nb", "quadrupole_coupling_size_MHz": 65.6, "highest_NQR_line_MHz": 10.8}, "Nb2": {"Vzz_1e21_V_per_m2": -9.73, "asymmetry": 0.44, "Vzz_axis": "along b", "isotope": "93Nb", "quadrupole_coupling_size_MHz": 75.3, "highest_NQR_line_MHz": 12.3}, "Nb3": {"Vzz_1e21_V_per_m2": -5.87, "asymmetry": 0.87, "Vzz_axis": "at 19° to its shortest bond (to S)", "isotope": "93Nb", "quadrupole_coupling_size_MHz": 45.4, "highest_NQR_line_MHz": 7.08}, "Te": {"Vzz_1e21_V_per_m2": 8.62, "asymmetry": 0.77}, "S": {"Vzz_1e21_V_per_m2": 1.33, "asymmetry": 0.6, "isotope": "33S", "quadrupole_coupling_size_MHz": 2.23, "highest_NQR_line_MHz": 1.18}}}, "structure": {"cell": {"a": 5.79, "b": 4.707, "c": 7.63, "beta": 103.04}, "sites": [["Nb", "2e", 0.1012, 0.25, 0.0962], ["Nb", "2e", 0.6102, 0.25, 0.7346], ["Nb", "2e", 0.6228, 0.25, 0.1004], ["Te", "2e", 0.0983, 0.25, 0.7265], ["S", "2e", 0.438, 0.25, 0.3683]], "relaxed_in": "r²SCAN", "starting_structure": "a calculated one from the Alexandria database"}, "ground_state": {"method": "r²SCAN", "program": "dft", "energy_above_hull_meV_per_atom": 90, "magnetic_order": "none"}, "notes_on_the_results": {"notes": ["By Löwdin's projections, Nb1's d orbitals hold 4.39 electrons, and dxy + dx²−y² − (dxz + dyz)/2 − dz² is +0.17, with z along the axis of Vzz; Nb2's d orbitals hold 4.34 electrons, and dxy + dx²−y² − (dxz + dyz)/2 − dz² is +0.01, with z along the axis of Vzz; Nb3's d orbitals hold 4.32 electrons, and dxy + dx²−y² − (dxz + dyz)/2 − dz² is +0.01, with z along the axis of Vzz. These counts move charge from anions to cations, so they compare only between sites with like neighbours, and to about 0.03 electron. A positive imbalance makes Vzz more positive, but uneven p orbitals, which aren't counted, often outweigh it.", "At Te and S, a coarser mesh of k-points may change the gradient by up to a quarter, or by 0.04 × 10²¹ V/m² where it is small.", "Where the asymmetry is near 1, Vzz's sign and axis say little."]}, "run_times": {"this_property": ["r²SCAN single point with electric field gradients, 2 runs (10 atoms): 24 s (910 k-points) and 32 s (1,920 k-points) on 16 vCPUs (Intel Xeon).", "r²SCAN single point (10 atoms, 486 k-points): 23 s on 16 vCPUs (Intel Xeon).", "Together these used 21 vCPU-minutes."]}}